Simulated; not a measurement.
{"material": "amorphous Ti₆₅Hf₂₅Y₁₀ oxide", "nominal_atomic_percent": {"Hf": 8.47, "O": 66.1, "Ti": 22.03, "Y": 3.39}, "how_its_cells_were_made": "The learned potential PET-MAD-S 1.6 cooled 6 melts of about 100 atoms (starting temperature 3700 to 4100 K) at 82 to 91 K/ps, with its pressure corrected to DFT's, to 45% of their starting temperature, and then to 300 K in a few ps. VASP, in r²SCAN+rVV10 without spin, then relaxed each glass's atoms and volume at 0 K. Springs kept the hot anions from pairing. So fast a quench leaves more disorder than a real glass has, and the composition may really crystallise or unmix.", "cell": "Number 2 of 6. One cell's values scatter about the glass's.", "atoms_in_the_cell": {"Hf": 9, "O": 65, "Ti": 22, "Y": 2}, "structure": {"method": "A learned potential's quench, last relaxed in r²SCAN+rVV10 by our DFT code.", "cubic_cell_side_angstrom": 10.586, "positions_angstrom": {"Hf": [[0.91, 6.83, 6.24], [9.13, 5.3, 4.89], [10.26, 3.16, 7.53], [10.02, 1.06, 10.3], [3.57, 3.96, 6.94], [4.17, 4.16, 10.55], [4.53, 0.87, 5.95], [9.6, 1.62, 4.88], [4.3, 6.94, 7.8]], "O": [[9.08, 7.67, 0.38], [3.72, 8.29, 0.91], [8.01, 9.47, 7.37], [8.09, 5.28, 10.32], [9.33, 4.07, 3.15], [5.66, 7.86, 6.66], [2.49, 9.81, 2.9], [6.51, 7.61, 1.16], [1.62, 4.09, 7.71], [3.63, 1.45, 3.97], [3.66, 9.67, 5.64], [8.13, 0.2, 0.02], [2.87, 2.02, 6.33], [0.77, 1.17, 3.81], [5.46, 3.13, 2.87], [3.51, 5.47, 9.13], [3.89, 2.19, 0.78], [5.43, 0.73, 7.76], [5.36, 2.91, 6.22], [10.23, 4.59, 9.17], [1.66, 3.49, 2.89], [7.07, 4.49, 4.54], [3.31, 0.36, 9.47], [7.66, 5.93, 6.38], [5.24, 5.18, 7.17], [8.92, 6.84, 2.91], [3.04, 4.12, 4.97], [1.41, 0.81, 0.69], [10.01, 5.32, 6.88], [0.71, 5.87, 1.6], [8.7, 3.32, 5.93], [5.34, 7.96, 9.3], [4.15, 5.56, 1.37], [7.62, 4.16, 8.11], [0.02, 8.89, 2.73], [8.07, 7.3, 8.41], [1.82, 7.69, 4.6], [2.81, 6.22, 6.65], [10.25, 2.96, 0.69], [2.11, 3.86, 10.56], [4.01, 6.93, 3.58], [0.52, 5.53, 4.66], [8.09, 1.8, 3.54], [6.04, 0.55, 2.24], [9.77, 1.19, 6.92], [9.5, 7.44, 5.45], [9.53, 10.11, 5.06], [0.84, 1.93, 8.93], [8.02, 9.65, 2.74], [6.93, 5.06, 1.99], [3.71, 2.76, 8.83], [0.52, 2.88, 5.59], [5.92, 3.1, 9.91], [0.86, 6.8, 8.6], [4.97, 8.94, 3.13], [8.85, 2.3, 9.14], [6.19, 0.41, 4.98], [9.8, 0.61, 1.75], [1.08, 8.48, 0.21], [7.32, 8.39, 4.7], [5.57, 10.35, 10.26], [2.95, 8.48, 8.6], [0.61, 8.77, 7.02], [10.29, 9.98, 9.0], [7.69, 2.6, 1.18]], "Ti": [[4.61, 1.67, 2.44], [0.0, 7.6, 1.36], [7.39, 7.8, 6.51], [2.3, 1.85, 10.0], [4.78, 7.25, 1.92], [8.7, 5.64, 8.32], [6.7, 4.13, 6.38], [7.87, 6.42, 1.37], [3.27, 8.72, 4.17], [7.94, 0.75, 1.8], [0.96, 0.0, 2.39], [2.1, 2.52, 4.64], [9.71, 9.97, 7.08], [7.76, 3.44, 10.09], [4.13, 9.18, 9.98], [0.18, 4.01, 1.95], [9.12, 8.56, 3.98], [5.03, 1.34, 9.33], [1.11, 8.57, 8.92], [7.27, 3.51, 2.97], [6.41, 9.78, 3.73], [1.42, 5.03, 9.23]], "Y": [[7.38, 8.9, 9.79], [2.36, 5.59, 3.48]]}}, "density": {"method": "The volume that VASP's r²SCAN+rVV10 gave after the learned potential's quench.", "known_error": "It was 4% from the measured density (root mean square) in 45 oxide glasses and dense films.", "g_per_cm3": 5.43}, "thermal_conductivity": {"method": "Calculated by the harmonic theory of Allen and Feldman, in r²SCAN+rVV10 without spin, by our plane-wave PAW DFT code. That relaxed the cell's atoms again at its volume, to 0.003 eV/Å, and found its force constants by perturbation theory, at 500 eV and Γ. They were interpolated to 4×4×4 wavevectors, with the long-ranged forces of the Born charges. A mode's diffusivity sums its couplings to the others by the heat flux, and we gave that sum's delta function a Gaussian's standard deviation of 1.2 meV, which is four spacings of the lower half of the modes. The modes have Bose–Einstein statistics, and the structure is frozen at every temperature. Anharmonicity, the long free paths of sound waves, any electrons' heat and a film's interfaces are left out.", "known_error": "It usually reads low, and it failed its check on films. For about 55 bulk oxide glasses at room temperature, it gave a median 0.8 of the measured value, and 0.65 to 1.1 for eight in ten. About a quarter of those were measured as diffusivities, which we multiplied by our own heat capacities. For 19 oxide and nitride films the median was 0.8 too, but that range was 0.5 to 1.6, and it predicted the changes between one laboratory's films no better than assuming none. In–Zn and In–Ga–Zn oxides read 0.45 to 0.75, and no oxide of Hf or Zr could be checked. Other temperatures are nearly unchecked, and the cold values can be much lower still, as Si₃N₄'s was at 100 K.", "at_300_k_w_per_m_k": 0.922, "along_x_y_and_z_at_300_k_w_per_m_k": [0.927, 0.959, 0.88], "by_temperature_w_per_m_k": {"100 K": 0.408, "150 K": 0.599, "200 K": 0.742, "250 K": 0.846, "300 K": 0.922, "400 K": 1.02, "500 K": 1.07, "600 K": 1.11}}, "dielectric_response": {"method": "Perturbation theory in r²SCAN+rVV10 by our DFT code, on a shifted 2×2×2 mesh, with the ions' part from the harmonic modes at Γ. One soft mode can dominate that part in a cell.", "known_error": "These weren't themselves checked against measurements. In 356 oxide cells both constants were a median 2% above those of a method in VASP, whose static constant erred by about 25% against measured oxides. That one was 1.6 to 1.8 times too high for five of nine films with much La or Zr, and only 0.4 to 0.6 of the four highest measured constants, those of Nb₂O₅, SrTa₂O₆, LaLuO₃ and a bismuth borate.", "electronic_dielectric_constant": 4.89, "static_dielectric_constant": 23.8, "mean_born_charges_e": {"Hf": 5.3, "O": -2.55, "Ti": 4.98, "Y": 4.19}}, "run_times": ["r²SCAN+rVV10 relaxation, perturbation theory with a field and Allen–Feldman sums in our DFT code (98 atoms): 574 s on 16 vCPUs (AMD EPYC)."]}